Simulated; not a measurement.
{"formula": "K3NaSn2O6", "space_group": "C2/m", "property": "band gap", "method": {"name": "HSE06, without phonons or spin–orbit coupling, but for the values that name the coupling", "program": "dft", "known_error": "In our tests on crystals other than halides to which it gave 4 to 6 eV, HSE06 missed 14 measured band gaps by 0.4 eV on average, nearly always too narrow, and 28 edges of absorption by as much, either way."}, "notes": ["HSE06's band edges were sought on its k-mesh, at points where the ground state's bands lie at or near their edges, and where its own levels pointed to a narrower gap. So a place that symmetry doesn't fix is usually taken from those bands, and is only rough.", "The change that spin–orbit coupling makes to the gap is from HSE06 made self-consistent with it.", "Coordinates of k are in the reciprocal axes of the conventional cell."], "values": {"band_gap_eV": 4.34, "gap_type": "indirect", "valence_top_at": "near k = (0.25, 1, 0.25)", "conduction_bottom_at": "Γ", "least_direct_gap_eV": 4.51, "least_direct_gap_at": "Γ", "band_gap_with_spin_orbit_eV": 4.34, "least_direct_gap_with_spin_orbit_eV": 4.51}, "structure": {"cell": {"a": 5.656, "b": 9.799, "c": 6.407, "beta": 107.14}, "sites": [["K", "2a", 0, 0, 0], ["K", "4g", 0, 0.3442, 0], ["Na", "2d", 0, 0.5, 0.5], ["Sn", "4h", 0, 0.167, 0.5], ["O", "4i", 0.1916, 0, 0.6829], ["O", "8j", 0.2488, 0.3138, 0.6868]], "relaxed_in": "r²SCAN", "starting_structure": "a calculated one from the Open Quantum Materials Database"}, "ground_state": {"method": "r²SCAN", "program": "dft", "energy_above_hull_meV_per_atom": 0, "band_gap_eV": 3.35, "band_gap_with_spin_orbit_eV": 3.35, "magnetic_order": "none"}, "run_times": {"this_property": ["HSE06 single point with band energies, 2 runs (12 atoms): 7 s (3×3×3 k-mesh, bands at 1 k-point) and 16 s (36 k-points, bands at 5 k-points) on 16 vCPUs (Intel Xeon).", "HSE06+SOC single point with band energies (12 atoms, 3×3×3 k-mesh, bands at 1 k-point): 2.2 min on 16 vCPUs (Intel Xeon).", "Together these used 41 vCPU-minutes."]}}